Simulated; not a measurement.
{"material": "PtSSe on PtTe₂", "family": "stacked monolayers of transition-metal dichalcogenides", "design": {"first": "PtTe2", "second": "PtSSe"}, "what": "The band offsets of one monolayer on another. The barrier for an electron is the second sheet's conduction edge less the first's, and for a hole the first's valence edge less the second's. Where a sheet's two faces are of different elements, the one named last faces the other sheet. A polar sheet's free structure may be given either way up. No sheet's stability was tested. Structures are Cartesian, in Å.", "method": "Each free sheet is relaxed in r²SCAN+rVV10 within its structure type, after a rough relaxation in PBEsol. Its band edges against the vacuum are HSE06's, with r²SCAN's shift by spin–orbit coupling. A slightly strained common cell, relaxed in r²SCAN+rVV10, adds the dipole that joining makes. It stands for a twisted or incommensurate stack, on which the spacing and binding depend. The sheets' mixing of states and screening of each other are left out, as are excitons, and an alloy is one ordered cell. All is in VASP, without spin polarisation.", "check_against_measurements": {"summary": "Five measured barriers for electrons, all between dichalcogenides of Mo, W or Pt, were missed by 0.07 eV on average, and the difference between two that share a sheet by 0.13 eV, against 0.29 for predicting no change. Three are differences of excitons' energies that neglect their binding, so are probably too small (Baranowski 2017, Catanzaro 2023, Zhao 2024), one is converted from a valence offset (Li 2021, with Goryca 2019's gaps), and the only one from tunnelling spectra was missed by 0.26 eV (Zhang 2025). No polar sheet, no sheet of Zr, Hf or Pd, and no gap or binding energy was checked.", "properties": {"barrier for electrons": {"bar": "missed, with only five measured junctions and four independent changes, where it asks for six of each (their error in a change was 0.13 eV, against 0.29 for predicting none)", "least_change_taken_as_resolved": "0.3 eV"}}, "failed": {"barrier for holes": "an error in a change of 1.12 eV, against a bar of 0.35 and 1.07 for predicting no change, mostly through three doubtful measurements among nine"}}, "caution": "Some of these results are doubtful; see the notes after them.", "first": {"name": "PtTe2", "formula": "PtTe2", "structure_type": "octahedra, like CdI₂", "edges_against_the_facing_vacuum_eV": {"r2SCAN": {"valence": -4.886, "conduction": -4.085}, "HSE06": {"valence": -4.987, "conduction": -3.945}, "HSE06_with_spin_orbit_shift": {"valence": -4.587, "conduction": -3.94}}, "edges_in_this_cell's_zone": ["Γ", "0.79 Å⁻¹ from Γ"], "gap_eV": 0.646, "least_direct_gap_eV": 1.376, "vacuum_rise_from_far_to_facing_side_eV": 0.0, "before_relaxing": {"symbols": ["Te", "Pt", "Te"], "cell": [[3.9182, 0.0, 0.0], [-1.9591, 3.393261, 0.0], [0.0, 0.0, 17.092035]], "positions": [[0.0, 2.262174, 7.0], [0.0, 0.0, 8.546017], [1.9591, 1.131087, 10.092035]]}, "relaxed": {"symbols": ["Te", "Pt", "Te"], "cell": [[3.96068, 0.0, 0.0], [-1.98034, 3.43005, 0.0], [0.0, 0.0, 16.809308]], "positions": [[-0.0, 2.2867, 7.0], [-0.0, 0.0, 8.404654], [1.98034, 1.14335, 9.809308]]}}, "second": {"name": "PtSSe", "formula": "PtSeS", "structure_type": "octahedra, like CdI₂", "edges_against_the_facing_vacuum_eV": {"r2SCAN": {"valence": -5.9, "conduction": -4.115}, "HSE06": {"valence": -6.179, "conduction": -3.911}, "HSE06_with_spin_orbit_shift": {"valence": -6.042, "conduction": -3.931}}, "edges_in_this_cell's_zone": ["Γ", "0.45 Å⁻¹ from Γ"], "gap_eV": 2.111, "least_direct_gap_eV": 2.29, "vacuum_rise_from_far_to_facing_side_eV": -0.744, "before_relaxing": {"symbols": ["S", "Pt", "Se"], "cell": [[3.4463, 0.0, 0.0], [-1.72315, 2.984583, 0.0], [0.0, 0.0, 16.970596]], "positions": [[-0.0, 1.989722, 7.0], [0.0, 0.0, 8.359818], [1.72315, 0.994861, 9.970596]]}, "relaxed": {"symbols": ["S", "Pt", "Se"], "cell": [[3.606292, 0.0, 0.0], [-1.803146, 3.12314, 0.0], [0.0, 0.0, 16.576884]], "positions": [[-0.0, 2.082093, 7.0], [-0.0, 0.0, 8.224162], [1.803146, 1.041047, 9.576884]]}}, "alignment": "type I, with both carriers lowest in PtTe₂", "barriers_from_first_into_second_eV": {"electron": 0.065, "hole": 1.4}, "stack": {"principal_strains": [[0.0163, 0.0163], [-0.0156, -0.0156]], "spacing_A": 3.594, "rigid_binding_meV_per_A2": 14.61, "rise_of_second_sheet_by_the_dipole_eV": 0.055, "before_relaxing": {"symbols": ["Te", "Pt", "Te", "Te", "Pt", "Te", "Te", "Pt", "Te", "Te", "Pt", "Te", "Te", "Pt", "Te", "Te", "Pt", "Te", "Te", "Pt", "Te", "S", "Pt", "Se", "S", "Pt", "Se", "S", "Pt", "Se", "S", "Pt", "Se", "S", "Pt", "Se", "S", "Pt", "Se", "S", "Pt", "Se", "S", "Pt", "Se", "S", "Pt", "Se"], "cell": [[10.650281, 0.0, 0.0], [5.325142, 9.223414, 0.0], [0.0, 0.0, 22.815192]], "positions": [[10.650282, 6.148943, 7.0], [12.932485, 6.588153, 8.404654], [11.411016, 8.344994, 9.809308], [7.607344, 3.513681, 7.0], [9.889547, 3.952892, 8.404654], [8.368079, 5.709732, 9.809308], [4.564406, 0.87842, 7.0], [6.84661, 1.317631, 8.404654], [5.325141, 3.074471, 9.809308], [6.84661, 7.466573, 7.0], [9.128813, 7.905783, 8.404654], [2.282203, 0.43921, 9.809308], [3.803672, 4.831312, 7.0], [6.085876, 5.270522, 8.404654], [4.564407, 7.027363, 9.809308], [11.411016, 2.196051, 7.0], [3.042938, 2.635261, 8.404654], [12.17175, 4.392102, 9.809308], [13.69322, 8.784204, 7.0], [0.0, 0.0, 8.404654], [9.128813, 1.756841, 9.809308], [5.635141, 5.294119, 15.815192], [3.860094, 6.318943, 14.59103], [3.860094, 4.269295, 13.238308], [9.185235, 5.294119, 15.815192], [7.410188, 6.318943, 14.59103], [7.410188, 4.269295, 13.238308], [12.735328, 5.294119, 15.815192], [10.960282, 6.318943, 14.59103], [10.960282, 4.269295, 13.238308], [3.860094, 2.219648, 15.815192], [2.085047, 3.244471, 14.59103], [2.085047, 1.194824, 13.238308], [7.410187, 2.219648, 15.815192], [5.635141, 3.244471, 14.59103], [5.635141, 1.194824, 13.238308], [10.960281, 2.219648, 15.815192], [9.185235, 3.244471, 14.59103], [9.185235, 1.194824, 13.238308], [7.410188, 8.36859, 15.815192], [0.31, 0.17, 14.59103], [5.635142, 7.343766, 13.238308], [10.960282, 8.36859, 15.815192], [3.860094, 0.17, 14.59103], [9.185235, 7.343766, 13.238308], [14.510376, 8.36859, 15.815192], [7.410188, 0.17, 14.59103], [12.735329, 7.343766, 13.238308]]}, "relaxed": {"symbols": ["Te", "Pt", "Te", "Te", "Pt", "Te", "Te", "Pt", "Te", "Te", "Pt", "Te", "Te", "Pt", "Te", "Te", "Pt", "Te", "Te", "Pt", "Te", "S", "Pt", "Se", "S", "Pt", "Se", "S", "Pt", "Se", "S", "Pt", "Se", "S", "Pt", "Se", "S", "Pt", "Se", "S", "Pt", "Se", "S", "Pt", "Se", "S", "Pt", "Se"], "cell": [[10.650281, 0.0, 0.0], [5.325142, 9.223414, 0.0], [0.0, 0.0, 22.991912]], "positions": [[10.65055, 6.149479, 7.0], [12.932563, 6.588294, 8.379904], [11.407688, 8.34501, 9.759306], [7.607395, 3.514158, 7.005667], [9.889674, 3.954277, 8.380722], [8.370126, 5.7121, 9.758526], [4.564501, 0.878027, 7.00335], [6.845206, 1.31853, 8.381599], [5.326948, 3.074565, 9.759627], [6.846929, 7.466297, 7.004367], [9.129158, 7.905037, 8.378779], [2.286399, 0.429847, 9.747462], [3.803569, 4.831533, 7.00583], [6.085692, 5.269866, 8.383791], [4.55518, 7.024543, 9.753], [11.411286, 2.196462, 7.004963], [3.044309, 2.635897, 8.38291], [12.177736, 4.394516, 9.754475], [13.692548, 8.784183, 7.003464], [-0.000194, -0.000795, 8.382238], [9.127525, 1.765121, 9.743844], [5.637813, 5.293442, 15.990676], [3.860679, 6.31958, 14.735574], [3.860039, 4.271204, 13.343072], [9.188402, 5.292672, 15.99011], [7.412375, 6.31951, 14.735915], [7.406958, 4.265806, 13.34408], [12.735135, 5.301153, 15.991372], [10.959628, 6.319064, 14.733002], [10.952494, 4.267346, 13.349115], [3.857426, 2.220401, 15.991006], [2.084353, 3.246652, 14.739089], [2.082732, 1.203964, 13.356155], [7.406701, 2.217248, 15.991277], [5.634292, 3.243898, 14.735547], [5.635172, 1.195545, 13.343096], [10.960497, 2.220653, 15.991585], [9.18458, 3.243722, 14.73908], [9.185226, 1.187737, 13.36044], [7.413362, 8.366351, 15.991101], [0.310929, 0.169423, 14.743444], [5.643295, 7.344765, 13.351419], [10.958182, 8.366162, 15.98976], [3.860449, 0.16999, 14.735753], [9.185209, 7.347102, 13.341602], [14.509366, 8.367397, 15.991912], [7.409221, 0.16752, 14.737314], [12.739997, 7.339854, 13.342629]]}}, "notes_on_the_results": {"warnings": ["One barrier is too near zero for this method to settle the type of alignment."]}, "run_times": ["r²SCAN+rVV10 relaxation of a free sheet in VASP, on 8×8 k-points (3 atoms): 242 s on 16 vCPUs (AMD EPYC).", "r²SCAN and HSE06 bands of a free sheet in VASP, on 12×12 k-points (3 atoms): 158 s on 16 vCPUs (Intel Xeon).", "r²SCAN bands of a free sheet with spin–orbit coupling in VASP, on 24×24 k-points (3 atoms): 163 s on 16 vCPUs (Intel Xeon).", "r²SCAN+rVV10 relaxation of a free sheet in VASP, on 9×9 k-points (3 atoms): 334 s on 16 vCPUs (Intel Xeon).", "r²SCAN and HSE06 bands of a free sheet in VASP, on 18×18 k-points (3 atoms): 274 s on 16 vCPUs (AMD EPYC).", "r²SCAN bands of a free sheet with spin–orbit coupling in VASP, on 36×36 k-points (3 atoms): 374 s on 16 vCPUs (Intel Xeon).", "r²SCAN+rVV10 search for the stack's spacing in VASP, on 2×2 k-points (48 atoms): 1,834 s on 16 vCPUs (AMD EPYC).", "r²SCAN+rVV10 relaxation of the stack in VASP, on 2×2 k-points (48 atoms): 915 s on 16 vCPUs (Intel Xeon).", "r²SCAN+rVV10 energy and dipole of the stack in VASP, on 2×2 k-points (48 atoms): 401 s on 16 vCPUs (AMD EPYC).", "r²SCAN+rVV10 energy and dipole of the stack's lower sheet in VASP, on 2×2 k-points (21 atoms): 253 s on 16 vCPUs (AMD EPYC).", "r²SCAN+rVV10 energy and dipole of the stack's upper sheet in VASP, on 2×2 k-points (27 atoms): 220 s on 16 vCPUs (AMD EPYC)."]}